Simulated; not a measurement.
{"formula": "LaV3O9", "space_group": "P2_1/m", "property": "barrier to an ion's migration", "of": {"ion": "La", "charge": 3, "mechanism": "vacancy", "path": "the easiest"}, "method": {"name": "r²SCAN in a supercell, on paths from nudged elastic bands in the learned potential PET-MAD", "program": "The DFT code, with UPET 0.3.1 and ASE 3.30 for the paths"}, "notes": ["The barrier is the least energy, above the lowest form of one isolated vacancy, at which the hops that were found join into an endless path. The energy to make the vacancy, its binding to other defects, and zero-point motion are left out.", "The supercell has 78 atoms and repeats every 9.5 Å, with the crystal's lattice held. The vacancy is made by removing La³⁺, against a uniform background charge, so no polaron goes with it. A real vacancy may take a lower charge than that.", "The potential's own figures and the size corrections come from structures that the learned potential PET-MAD relaxed and DFT didn't. The potential was trained on r²SCAN, and has no notion of charge.", "Each energy has its own size correction, for the strain between the defect and its periodic copies, which the potential finds in a cell of 312 atoms. By a sum over point charges, the charge's interaction with its copies makes the barrier too high by about 5.6 eV divided by the static permittivity, which wasn't calculated.", "The search follows a limited number of forms and hops, and can miss a lower path.", "Fixed settings of the search for hops, unless a run says otherwise: BFGS relaxes the defect's forms to 0.015 eV/Å or for 150 steps, whichever comes first. Each hop is first relaxed halfway along, in up to 5 of the roomiest ways past the atoms in between. Only hops that may bear on a barrier, and a few more, get a band, by one of those ways. Another way gets one only if its middle lies below that band's top, so a lower way can be missed. A band starts with 5 to 9 images between its ends, and has springs of 1 eV/Å² and the improved tangent. FIRE moves it to 0.3 eV/Å or for 25 steps, and then, with its top image climbing and looser limits for the others, to 0.04 eV/Å or for 80 steps. A band that passes a resting place is split there. A top image that hasn't settled is then moved on its own, by BFGS. A hop is given up if its ends relax to other places, if over 0.12 eV/Å is left on its top image, or if an atom jumps over 2.2 Å between images. In a larger cell BFGS relaxes each form and saddle to 0.01 eV/Å or for 110 steps, with a saddle kept from moving along its band. Any band still running 120 minutes into the search is stopped, and so is any relaxation at 180 minutes.", "Fixed settings of DFT's correction of a hop: it takes up to 10 quasi-Newton steps, which start from the potential's force constants and move no atom over 0.2 Å. They end once the next is predicted to change the energy by under 0.02 eV, or 0.06 after the last that is allowed, and that change is added. A saddle whose first forces reach 0.15 eV/Å (rms) is also tested by a step off it, if any step is left.", "The remaining notes are on the crystal's structure and ground state.", "In our tests on thirteen oxides of pentavalent V, the gap in r²SCAN was from 13% narrower than the measured one to 30% wider, and more often wider."], "values": {"barrier_eV": 2.51, "path_crosses_the_crystal": "along b", "hops_calculated_in_DFT": [{"between": "two La sites", "length_Å": 4.81, "saddle_above_the_lowest_form_eV": 2.51}], "neighbours_of_the_moving_ion": {"at_the_limiting_saddle": "5 O at 2.28 to 2.53 Å, 2 more O at 2.83 to 3.07 Å and 3 V at 3.08 to 3.50 Å", "nearest_other_atom_there": "O at 3.29 Å", "nearest_O_when_it_is_on_its_lattice_site": "8 at 2.46 to 2.66 Å"}, "size_correction_in_the_barrier_eV": -0.2, "by_the_learned_potential_alone": {"barrier_eV": 2.62, "energies_along_the_limiting_hop_without_size_correction_eV": [0.0, 0.32, 1.18, 2.41, 2.81, 2.81, 2.59, 2.07, 1.2, 0.3, 0.01], "limiting_hop_bows_by_Å": 0.8}}, "structure": {"cell": {"a": 4.974, "b": 9.489, "c": 7.44, "beta": 100.25}, "sites": [["La", "2e", 0.0784, 0.25, 0.0009], ["V", "2e", 0.7358, 0.25, 0.3487], ["V", "4f", 0.4441, 0.5725, 0.3011], ["O", "2e", 0.0654, 0.25, 0.3532], ["O", "2e", 0.6141, 0.25, 0.125], ["O", "2e", 0.7165, 0.25, 0.723], ["O", "4f", 0.2227, 0.0089, 0.1442], ["O", "4f", 0.2817, 0.1096, 0.7815], ["O", "4f", 0.3883, 0.5926, 0.5598]], "relaxed_in": "r²SCAN", "starting_structure": "a calculated one from the Materials Project"}, "ground_state": {"method": "r²SCAN", "program": "dft", "energy_above_hull_meV_per_atom": 14, "magnetic_order": "none"}, "notes_on_the_results": {"notes": ["On the potential's vacancy and saddle, r²SCAN found forces of 0.17 eV/Å (rms). Relaxing them in r²SCAN moved atoms by up to 0.33 Å. That took 1 step for the vacancy and 6 steps for the saddle.", "Of 3 candidate hops, the potential has a finished band for each. With no correction for the cell's size, it has the limiting hop's top at 2.81 eV. The lowest hops that this calculation left to the potential are one of 6.33 Å, with its top at 4.05 eV; one of 4.97 Å along a, at 4.08 eV.", "By the potential alone, on structures that it relaxed and with its size corrections, joining hops into one network in the ab plane takes 1.2 eV more than its own easiest path.", "No barrier is given for all three directions, since La's sites don't join up in all three directions by hops of up to 7.0 Å, the longest that the search follows in so small a supercell.", "In the supercell the potential has 2.81 eV for the saddle that limits its own easiest path, and on the same structures, with no atom moved, a second potential, PET-OMat, has 2.48 eV."]}, "run_times": {"this_property": ["The learned potential PET-MAD, relaxations and nudged elastic bands for a vacancy's hops, then single points of the smaller cell in PET-OMat (77 atoms, at least 3 paths, minima and saddles relaxed again with 311 atoms): 13 min on 16 vCPUs (AMD EPYC).", "The learned potential PET-MAD, finite-difference Hessian to precondition DFT's steps, 2 runs (77 atoms): 75 s each on 4 vCPUs (AMD EPYC).", "r²SCAN single point, 9 runs (77 atoms, 1 k-point, charged cell): 20 to 27 s each on 4 vCPUs (AMD EPYC), summing to 3.5 min.", "Together these used 3.8 vCPU-hours."]}}